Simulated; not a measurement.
{"formula": "HfZr5In4", "space_group": "P4/mmm", "property": "optical response and colour of a metal", "method": {"name": "r²SCAN", "program": "dft", "known_error": "In our tests on 21 metals, its reflectance near 633 nm missed the measured one by 4 percentage points in the median, but by 19 to 28 in copper, TiN and AuAl₂, and in an earlier test by 38 in VN."}, "notes": ["The spectrum is that of independent particles, without local fields or spin–orbit coupling. The free electrons' damping isn't calculated, but taken as 0.1 eV. The transitions between bands are smeared by 0.1 eV, and their lifetimes, which would smooth peaks and dips, are left out.", "A reflectance is a flat surface's at normal incidence, and the colour is that of its mirror reflection in daylight. They and ε are means over polarisations. The film is free-standing and has that mean ε, and the sunlight is AM1.5G. The sphere is far smaller than the wavelength, and a value for a range is a mean over photon energy.", "The lowest plasmon is taken as the first energy at which ε₁ rises through zero with an ε₂ under 2, or under 5 if that zero is sharp. The strongest peak of energy loss can lie far higher. Over 8 eV ε₁ often grazes zero, so the plasmon can be many eV wide, and another zero could have counted. Its energy hasn't been tested against measurement."], "structure": {"cell": {"a": 3.154, "c": 22.36}, "sites": [["Hf", "1a", 0, 0, 0], ["Zr", "1d", 0.5, 0.5, 0.5], ["Zr", "2h", 0.5, 0.5, 0.1009], ["Zr", "2h", 0.5, 0.5, 0.3027], ["In", "2g", 0, 0, 0.2037], ["In", "2g", 0, 0, 0.4012]], "relaxed_in": "r²SCAN", "starting_structure": "a calculated one from the Alexandria database"}, "values": {"unscreened_plasma_energy_of_free_electrons_eV": 4.17, "least_unscreened_plasma_energy_over_polarisations_eV": 2.43, "polarisation_of_plasmon_and_onset": "across c", "lowest_plasmon_eV": 14.42, "interband_onset_eV": null, "reflectance_percent": {"450 nm": 46, "550 nm": 48, "633 nm": 51, "650 nm": 52}, "permittivity_at_633_nm": {"ε1": 1.2, "ε2": 18}, "interband_ε2": {"0.5 eV": 47, "0.75 eV": 31, "1 eV": 23, "1.25 eV": 22, "1.5 eV": 23, "2 eV": 17, "3 eV": 16, "5 eV": 11}, "colour_CIELAB": {"L*": 75, "a*": 1, "b*": 2, "C*": 2}, "sunlight_absorbed_by_an_opaque_piece_percent": 45, "daylight_through_a_10_nm_film_percent": 27, "width_of_hyperbolic_range_eV": 0.0, "absorption_of_a_small_sphere_in_water_um2_per_um3": {"400 to 700 nm": 14, "700 to 1350 nm": 6.1}, "mean_interband_ε2_from_800_to_2500_nm": 27}, "ground_state": {"method": "r²SCAN", "program": "dft", "energy_above_hull_meV_per_atom": 23, "magnetic_order": "none"}, "notes_on_the_results": {"notes": ["The free electrons' plasma energy is 4.17 eV (4.8 across c and 2.4 along c). The plasmon is given for light polarised across c, where the crystal conducts best. That polarisation's ε₁ first rises through zero at 1.27 eV, but with an ε₂ of 20 that is too damped to count as a plasmon. The lowest zero that is sharp, or has little loss, is the plasmon at 14.42 eV.", "For light polarised across c, the ε₂ of the transitions between bands is already over 1 at 0.3 eV, the lowest energy that is looked at, so no onset is given. A clear window, in which it stays under 1 just above the plasmon, is looked for only where the plasmon lies under 5 eV.", "At 633 nm, by axis, ε is 2.5 + 19i across c and −1.4 + 16i along c.", "The absorption of a small sphere of it in water has no strong, clear peak between 0.5 and 5 eV, but rises to 48 μm² per μm³ by 5 eV. The sphere's plasmon needs ε₁ near −3.5 and a small ε₂.", "From 3.24 eV to 4.61 eV, ε₁ is negative for one polarisation and positive for another, and that is the widest of several such stretches. But to count as hyperbolic it has to be larger in size than ε₂ in both, and no such range is 0.05 eV wide. Within that stretch it comes nearest at 4.51 eV, where ε is −1.2 + 14i across c and 0.99 + 11i along c."]}, "run_times": {"this_property": ["r²SCAN single point with independent-particle optics (10 atoms, 256 k-points, 64-point k-mesh for the optics, 164 bands, k·p interpolation between the k-points): 91 s on 4 vCPUs (AMD EPYC)."]}}